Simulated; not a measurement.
{"formula": "CoAuO2", "space_group": "R-3m", "property": "dielectric response", "method": {"name": "r²SCAN+U (U = 2.3 eV on Co) perturbation theory, at 0 K", "program": "dft", "known_error": "In our tests against measurements, in r²SCAN without a U, electronic permittivities over 5, in transition metals' compounds, were typically 16% too high (12 crystals), and static ones under 20 in those compounds were 13% off (10, mostly measured at room temperature)."}, "notes": ["In our tests on crystals that have gaps under 1.5 eV and no Pb or Bi, the electronic permittivity was up to 40% off.", "The indices and the reflectance, at normal incidence, hold well below the gap and above the vibrations, and the polarisability is by Clausius and Mossotti's relation. A single permittivity is a mean over directions, and the single index and the reflectance follow from the mean electronic permittivity. The principal indices are listed lowest first, and the birefringence is their spread.", "Tensors have x along a and y in the plane of a and b, and a Born tensor is that of the atom at its site's listed position, with a row for each direction of the field.", "The listed frequencies are harmonic, at Γ and transverse, with each degenerate set given once. Stability away from Γ wasn't calculated.", "The values leave out spin–orbit coupling.", "The remaining notes are on the crystal's structure and ground state.", "In a compound of low-spin Fe, Co or Ni without moments, the gap in r²SCAN+U can be too wide as well as too narrow.", "With spin–orbit coupling a gap in r²SCAN+U is usually too narrow, so it needn't be nearer the real one than the gap without."], "caution": "Some of these results are doubtful; see the notes after them.", "structure": {"cell": {"a": 2.891, "c": 18.217}, "sites": [["Co", "3a", 0, 0, 0], ["Au", "3b", 0, 0, 0.5], ["O", "6c", 0, 0, 0.3855]], "relaxed_in": "r²SCAN+U (U = 2.3 eV on Co)", "starting_structure": "a calculated one from the Materials Project"}, "values": {"static_permittivity": 14.5, "electronic_permittivity": 12.7, "ionic_permittivity": 1.71, "refractive_index": 3.57, "principal_refractive_indices": [3.14, 3.768, 3.768], "birefringence": 0.628, "reflectance_below_the_gap": 0.316, "electronic_polarisability_Å3_per_formula_unit": 8.36, "static_permittivity_tensor": [[16.3, 0, 0], [0, 16.3, 0], [0, 0, 10.8]], "electronic_permittivity_tensor": [[14.2, 0, 0], [0, 14.2, 0], [0, 0, 9.86]], "born_charges_e": [{"site": "Co", "mean": 2.28, "tensor": [[3.13, 0, 0], [0, 3.13, 0], [0, 0, 0.58]]}, {"site": "Au", "mean": 1.18, "tensor": [[0.76, 0, 0], [0, 0.76, 0], [0, 0, 2.01]]}, {"site": "O", "mean": -1.73, "tensor": [[-1.94, 0, 0], [0, -1.94, 0], [0, 0, -1.3]]}], "infrared_active_frequencies_cm-1": [115, 283, 603, 682], "permittivity_that_each_adds": [0.09, 0.14, 1.31, 0.17], "other_optical_frequencies_cm-1": [507, 652], "highest_polar_longitudinal_frequency_cm-1": 699}, "ground_state": {"method": "r²SCAN+U", "program": "dft", "energy_above_hull_meV_per_atom": 0, "magnetic_order": "none"}, "notes_on_the_results": {"notes": ["The k-mesh may be coarse for the vibrations. It wasn't refined further, since a small error in their forces would change the static permittivity by under 4%.", "Of the 1.71 that the ions add to the mean permittivity, 1.31 comes from the vibration at 603 cm⁻¹ (kinetic energy 70% O and 30% Co), 0.17 from that at 682 cm⁻¹ (78% O and 21% Co) and 0.14 from that at 283 cm⁻¹ (59% Co, 30% Au and 11% O). The polar vibrations' mean frequency, weighted by what each adds and taken over inverse squares, is 372 cm⁻¹.", "The lowest optical vibration's kinetic energy is 50% Co, 31% Au and 19% O, and the highest one's 78% O and 21% Co.", "The structure's symmetry forbids piezoelectricity."]}, "run_times": {"this_property": ["r²SCAN+U DFPT Γ-point phonons, permittivity and Born charges with their ground state (4 atoms, 432 k-points, further k-points of its own for the field's response): 77 s on 4 vCPUs (AMD EPYC)."]}}